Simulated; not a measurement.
{"formula": "RbInH4", "space_group": "I4_1/a", "property": "spin–orbit splittings at the band edges", "method": {"name": "r²SCAN with spin–orbit coupling", "program": "dft", "known_error": "In our tests on 11 semiconductors with no atom heavier than tellurium, r²SCAN's split-off energies were typically 5% under the measured ones (in Carrier and Wei, arXiv:cond-mat/0403409), while its gaps are usually too narrow, and its spin splittings have had only one test against measurement (Sakano et al., arXiv:1205.3005)."}, "notes": ["The bands, and so the gap, were made self-consistent with spin–orbit coupling, with no atom moved.", "The crystal has an inversion, which with time reversal keeps every level twofold, so no band's spins are split.", "Coordinates of k are in the reciprocal axes of the conventional cell.", "The remaining notes are on the crystal's structure and ground state.", "The gap in r²SCAN is typically 20 to 30% too narrow, by our tests."], "structure": {"origin_choice": 2, "cell": {"a": 5.656, "c": 13.952}, "sites": [["Rb", "4a", 0, 0.25, 0.125], ["In", "4b", 0, 0.25, 0.625], ["H", "16f", 0.0636, -0.0014, 0.6959]], "relaxed_in": "r²SCAN", "starting_structure": "a calculated one, made by putting other elements into a structure from the Materials Project or the Crystallography Open Database and relaxing it with the learned potential PET-OMat"}, "values": {"r²SCAN_gap_without_the_coupling_eV": 4.55, "r²SCAN_gap_with_the_coupling_eV": 4.55, "valence_top_at": "near k = (0.25, 0.21, 0)", "conduction_bottom_at": "Γ", "valence_spin_splitting_meV": 0, "valence_spin_splitting_coefficient_α_eV_Å": 0, "conduction_spin_splitting_meV": 0, "conduction_spin_splitting_coefficient_α_eV_Å": 0}, "ground_state": {"method": "r²SCAN", "program": "dft", "energy_above_hull_meV_per_atom": 33, "magnetic_order": "none"}, "notes_on_the_results": {"notes": ["Without the coupling, neither edge is a threefold level that lies clear of the other bands, so no split-off energy is given."]}, "run_times": {"this_property": ["r²SCAN+SOC single point with band energies (12 atoms, 4×4×4 k-mesh, with a search for the band edges over many further k-points): 8 s on 16 vCPUs (Intel Xeon)."]}}